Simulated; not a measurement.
{"material": "amorphous SiO₂/largely crystalline HfO₂ with an oxide layer of 75% Pa and 25% In", "family": "dipole layers between amorphous silica and largely crystalline hafnia", "design": {"dopant": "In", "codopant": "Pa", "share": 75}, "added_cations_1e14_per_cm2": {"In": 1.81, "Pa": 5.44}, "method": "Learned potentials made this structure. NEP89 quenched the two films, and PET-MAD relaxed them, and then, with every mass set to 25 u, melted the middle of the stack at 5000 K, held it at 3200 K for 4.5 ps, cooled it to 1400 K in 9 ps and then to 100 K, and relaxed it. r²SCAN at 500 eV (PAW, Γ point, dipole correction) then relaxed it for up to 12 steps, towards 0.12 eV/Å. Atoms tagged 0 stayed where the potentials put them, and those tagged 2 moved as one body. The undoped stacks' and crystalline oxides' values were calculated beforehand in the DFT code, with the same PAW files. A threshold shift is the vacuum step of a blank, which is the same stack with a layer of HfO₂, less this stack's.", "check_against_measurements": "This method missed its check: for six elements, differences between mean shifts were 0.32 V off, where 0.25 was allowed and predicting no change gives 0.44. That supports a large change's direction, and not its size. The other quantities are unchecked. No measured shift was compared for In. No measured shift was compared for Pa.", "limits": "There is no silicon channel, gate metal or fixed charge, and the layer was put at the interface by hand. The potentials have no explicit long-range electrostatics. PET-MAD's energies favour large dipoles more than r²SCAN's do, so it probably exaggerates differences between layers. The slab's free faces can set its gap. The melt's height is fixed by an assumed volume for each oxide, which the added thickness mostly repeats.", "note": "This is one small glass. Its step scatters from glass to glass by 0.6 to 1.2 V, depending on the layer, so only the mean of many is a prediction. A state's shares are as the DFT code divides it among the atoms, and another division would give other shares.", "zero_of_the_shifts": "The blank only adds HfO₂ to HfO₂, which should shift nothing, yet its vacuum step lies 0.26 ± 0.05 V from that of the stack with no layer, for an unknown cause. So the zero of these shifts is unsure by about that much, and those from the blank were mostly more negative than the measured ones. This layer's mean shift is negative from the blank and positive from the stack with no layer, so the calculation doesn't show which way it moves a threshold.", "threshold_shift_of_all_cells_V": {"mean": -0.176, "standard_error": 0.06, "cells": 127, "mean_from_the_stack_with_no_layer": 0.085}, "r2SCAN": {"vacuum_step_hafnia_less_silica_eV": -2.803, "slab_gap_eV": 0.353, "highest_filled_state_shares": {"O": 0.93, "Si": 0.06, "Hf": 0.0, "In": 0.0, "Pa": 0.01}, "lowest_empty_state_shares": {"O": 0.1, "Si": 0.0, "Hf": 0.0, "In": 0.0, "Pa": 0.9}, "threshold_shift_V": 1.701, "largest_force_left_eV_per_angstrom": 0.28, "dopants": {"In": {"effective_coordination_number": 4.58, "oxygen_bond_angstrom": 2.112, "share_of_its_oxygens_on_Si": 0.4, "share_of_its_oxygens_on_Hf": 0.3}, "Pa": {"effective_coordination_number": 5.82, "oxygen_bond_angstrom": 2.194, "share_of_its_oxygens_on_Si": 0.25, "share_of_its_oxygens_on_Hf": 0.46}}, "Si_O_Si_bridges": 43, "oxygens_on_one_Si": 10, "O_O_bonds": 0}, "structure_from_the_learned_potentials": {"cell_angstrom": [10.5, 10.5, 30.0], "elements": "O Si O Si O O Si Si O Si O Si O O O O Si O O O O Si Si O O O Si O O O O O Si O O O O Si O O O O Si O O Si Si Si O O O Si O O Si O O O O O O Si Si O O O O O Si Si Si Si O O O O O Hf O Hf O Hf O O O O Hf O O O Hf O O O Hf Hf O O O O O Hf O O O Hf O O O O O Hf Hf Hf Hf Hf Hf O O Hf O O O O Hf Hf O Hf O O Hf O Hf O O O O Hf Hf Hf O O O O In Pa O Pa O O O O O O Pa O O O Pa In O O O O Pa O Pa O O O", "tags": "11000111100000111010100001100110101010001001010000001100100111111111110012121112111122121221121111122122122212211212212221221212222211112212121111111111111111111111111111", "positions_angstrom": [[0.137, 9.201, 11.926], [5.679, 4.911, 12.237], [5.775, 4.204, 5.704], [0.482, 7.724, 6.347], [7.397, 4.171, 7.714], [2.648, 3.576, 10.081], [7.817, 1.205, 10.538], [3.643, 9.743, 12.393], [6.32, 5.448, 10.833], [7.151, 4.893, 6.267], [1.87, 5.605, 8.582], [2.647, 4.184, 8.593], [4.549, 8.046, 6.605], [10.038, 4.964, 7.579], [7.026, 2.423, 9.814], [5.86, 8.004, 11.133], [6.306, 6.838, 10.029], [0.224, 9.252, 5.803], [7.744, 7.566, 9.679], [6.677, 8.81, 7.718], [7.534, 1.144, 12.112], [1.114, 0.074, 6.255], [10.056, 5.0, 5.947], [2.691, 8.866, 8.508], [0.391, 0.531, 7.624], [1.895, 5.443, 11.73], [2.736, 4.046, 11.616], [0.072, 7.45, 7.923], [1.223, 1.496, 5.474], [10.267, 5.815, 10.121], [0.077, 8.247, 18.75], [8.544, 4.627, 5.443], [2.958, 10.011, 9.658], [0.797, 4.043, 5.467], [2.04, 3.02, 12.659], [3.434, 2.932, 5.758], [7.094, 10.202, 10.174], [5.918, 7.465, 7.236], [4.088, 4.281, 7.857], [10.306, 6.548, 5.465], [5.242, 6.193, 13.099], [8.363, 1.619, 7.809], [0.286, 5.98, 8.603], [0.137, 1.322, 12.319], [2.669, 10.062, 6.309], [10.026, 8.189, 13.014], [9.507, 0.617, 8.431], [7.537, 9.067, 9.064], [5.611, 6.534, 8.528], [2.092, 7.518, 6.295], [8.942, 9.605, 8.536], [4.738, 3.371, 6.661], [6.64, 3.874, 12.972], [9.358, 1.121, 10.008], [7.131, 2.637, 8.198], [1.788, 3.089, 7.721], [10.21, 4.03, 12.128], [5.706, 2.26, 7.431], [6.842, 6.506, 6.299], [3.886, 8.047, 18.77], [3.99, 0.612, 9.254], [1.005, 0.062, 11.804], [4.872, 7.284, 14.199], [3.388, 9.064, 10.974], [6.296, 7.743, 14.861], [1.537, 0.15, 10.283], [4.302, 4.096, 11.946], [10.221, 6.651, 12.599], [0.439, 2.792, 12.925], [0.261, 5.488, 11.634], [1.808, 2.898, 6.083], [3.081, 8.616, 6.943], [6.027, 9.13, 17.142], [2.019, 9.012, 24.553], [9.014, 2.724, 20.811], [5.519, 9.01, 24.549], [0.04, 5.45, 18.995], [0.241, 6.869, 20.424], [2.004, 7.979, 20.501], [3.77, 2.612, 24.115], [7.472, 5.465, 18.936], [8.981, 9.439, 19.207], [5.491, 0.231, 20.838], [2.018, 0.23, 20.857], [3.772, 4.082, 22.724], [7.271, 4.081, 22.733], [5.487, 9.362, 19.208], [2.028, 6.569, 24.498], [5.528, 8.002, 20.682], [0.269, 4.085, 22.737], [7.268, 2.608, 24.12], [0.349, 0.237, 18.891], [5.471, 2.728, 20.314], [9.018, 6.568, 24.505], [3.82, 6.7, 20.443], [0.256, 1.566, 20.416], [4.564, 0.129, 15.899], [5.574, 2.401, 16.879], [9.01, 8.002, 20.707], [2.023, 3.76, 24.545], [7.273, 1.356, 22.534], [3.723, 1.581, 20.322], [3.777, 6.61, 22.539], [0.261, 1.359, 22.539], [8.996, 0.208, 20.805], [5.522, 5.199, 23.021], [0.267, 9.33, 22.739], [7.272, 6.608, 22.542], [3.739, 0.125, 18.86], [3.768, 9.33, 22.732], [9.017, 3.759, 24.553], [8.989, 4.179, 19.414], [10.486, 8.759, 16.393], [3.77, 7.861, 24.126], [1.981, 9.386, 19.086], [0.269, 7.864, 24.133], [9.019, 5.2, 23.029], [2.043, 5.495, 20.816], [5.52, 1.316, 24.485], [7.269, 7.86, 24.129], [3.768, 1.355, 22.533], [3.716, 6.805, 15.144], [7.271, 9.328, 22.735], [5.52, 6.566, 24.499], [7.213, 1.629, 20.418], [0.268, 2.612, 24.123], [1.94, 2.738, 20.381], [5.52, 10.444, 23.016], [0.271, 6.611, 22.547], [9.017, 9.011, 24.557], [2.018, 10.447, 23.022], [5.516, 3.758, 24.546], [7.026, 7.354, 16.752], [1.017, 0.324, 15.98], [3.654, 2.792, 18.497], [6.762, 0.286, 14.355], [2.017, 1.32, 24.49], [9.017, 10.448, 23.023], [7.256, 6.798, 20.478], [2.022, 5.201, 23.023], [3.88, 5.429, 18.821], [9.015, 1.317, 24.496], [8.945, 7.413, 16.51], [5.546, 5.488, 20.852], [5.841, 2.056, 13.246], [5.644, 4.104, 18.426], [2.276, 10.432, 12.89], [10.274, 1.821, 16.405], [10.391, 2.842, 18.61], [8.999, 5.485, 20.98], [7.157, 0.248, 18.886], [8.226, 2.098, 16.117], [1.899, 5.54, 17.156], [0.021, 2.75, 14.482], [1.897, 4.207, 18.633], [4.376, 8.672, 13.41], [0.109, 8.491, 14.475], [1.913, 8.692, 17.12], [6.654, 9.42, 12.568], [3.243, 7.066, 17.024], [4.897, 0.316, 12.298], [7.324, 8.115, 18.848], [7.495, 2.9, 18.755], [5.892, 5.676, 16.973], [6.781, 0.597, 16.478], [9.049, 10.106, 17.021], [3.41, 1.665, 16.143], [4.184, 2.404, 14.461], [1.733, 2.918, 16.685], [8.41, 8.477, 12.976]]}, "structure_after_r2SCAN": {"cell_angstrom": [10.5, 10.5, 30.0], "elements": "O Si O Si O O Si Si O Si O Si O O O O Si O O O O Si Si O O O Si O O O O O Si O O O O Si O O O O Si O O Si Si Si O O O Si O O Si O O O O O O Si Si O O O O O Si Si Si Si O O O O O Hf O Hf O Hf O O O O Hf O O O Hf O O O Hf Hf O O O O O Hf O O O Hf O O O O O Hf Hf Hf Hf Hf Hf O O Hf O O O O Hf Hf O Hf O O Hf O Hf O O O O Hf Hf Hf O O O O In Pa O Pa O O O O O O Pa O O O Pa In O O O O Pa O Pa O O O", "tags": "11000111100000111010100001100110101010001001010000001100100111111111110012121112111122121221121111122122122212211212212221221212222211112212121111111111111111111111111111", "positions_angstrom": [[0.068, 9.096, 12.051], [5.643, 4.919, 12.226], [5.775, 4.204, 5.704], [0.482, 7.724, 6.347], [7.397, 4.171, 7.714], [2.648, 3.59, 10.087], [7.803, 1.216, 10.528], [3.583, 9.721, 12.39], [6.285, 5.455, 10.828], [7.151, 4.893, 6.267], [1.87, 5.605, 8.582], [2.647, 4.184, 8.593], [4.549, 8.046, 6.605], [10.038, 4.964, 7.579], [7.017, 2.437, 9.817], [5.818, 8.026, 11.083], [6.293, 6.838, 10.014], [0.224, 9.252, 5.803], [7.739, 7.572, 9.699], [6.677, 8.81, 7.718], [7.464, 1.127, 12.098], [1.114, 0.074, 6.255], [10.056, 5.0, 5.947], [2.691, 8.866, 8.508], [0.391, 0.531, 7.624], [1.828, 5.386, 11.801], [2.694, 4.01, 11.63], [0.072, 7.45, 7.923], [1.223, 1.496, 5.474], [10.259, 5.772, 10.129], [-0.258, 8.225, 18.762], [8.544, 4.627, 5.443], [2.941, 9.973, 9.695], [0.797, 4.043, 5.467], [1.999, 2.931, 12.633], [3.434, 2.932, 5.758], [7.093, 10.198, 10.178], [5.918, 7.465, 7.236], [4.088, 4.281, 7.857], [10.306, 6.548, 5.465], [5.216, 6.216, 13.071], [8.363, 1.619, 7.809], [0.286, 5.98, 8.603], [0.074, 1.221, 12.298], [2.669, 10.062, 6.309], [9.864, 8.072, 13.067], [9.507, 0.617, 8.431], [7.537, 9.067, 9.064], [5.611, 6.534, 8.528], [2.092, 7.518, 6.295], [8.942, 9.605, 8.536], [4.738, 3.371, 6.661], [6.613, 3.89, 12.968], [9.341, 1.122, 10.011], [7.131, 2.637, 8.198], [1.788, 3.089, 7.721], [10.166, 3.936, 12.148], [5.706, 2.26, 7.431], [6.842, 6.506, 6.299], [3.581, 8.075, 18.717], [3.975, 0.585, 9.437], [0.941, -0.058, 11.825], [4.749, 7.264, 14.174], [3.321, 8.974, 11.016], [6.088, 7.6, 15.03], [1.448, 0.001, 10.307], [4.26, 4.088, 11.988], [10.098, 6.541, 12.642], [0.402, 2.68, 12.91], [0.198, 5.414, 11.653], [1.808, 2.898, 6.083], [3.081, 8.616, 6.943], [5.738, 9.11, 17.164], [1.671, 9.074, 24.541], [8.709, 2.784, 20.8], [5.171, 9.072, 24.537], [-0.304, 5.502, 19.021], [-0.075, 6.927, 20.434], [1.694, 8.065, 20.415], [3.422, 2.674, 24.103], [7.119, 5.56, 18.819], [8.67, 9.479, 19.181], [5.196, 0.262, 20.828], [1.657, 0.297, 20.852], [3.424, 4.144, 22.712], [6.923, 4.143, 22.721], [5.159, 9.403, 19.183], [1.68, 6.631, 24.486], [5.185, 8.034, 20.662], [-0.079, 4.147, 22.725], [6.92, 2.67, 24.108], [0.012, 0.287, 18.829], [5.101, 2.748, 20.387], [8.67, 6.63, 24.493], [3.435, 6.806, 20.437], [-0.058, 1.615, 20.391], [4.427, 0.326, 16.016], [5.411, 2.498, 16.969], [8.693, 8.068, 20.723], [1.675, 3.823, 24.533], [6.925, 1.418, 22.522], [3.344, 1.611, 20.323], [3.429, 6.672, 22.527], [-0.086, 1.421, 22.527], [8.658, 0.268, 20.781], [5.174, 5.261, 23.009], [-0.081, 9.392, 22.727], [6.924, 6.67, 22.53], [3.415, 0.155, 18.882], [3.42, 9.392, 22.72], [8.669, 3.821, 24.541], [8.652, 4.217, 19.383], [10.073, 8.177, 16.534], [3.422, 7.923, 24.114], [1.677, 9.414, 18.914], [-0.079, 7.926, 24.121], [8.671, 5.262, 23.017], [1.643, 5.592, 20.846], [5.172, 1.378, 24.473], [6.921, 7.922, 24.117], [3.42, 1.417, 22.521], [3.425, 6.861, 14.937], [6.923, 9.39, 22.723], [5.173, 6.628, 24.487], [6.895, 1.65, 20.418], [-0.08, 2.674, 24.111], [1.614, 2.79, 20.346], [5.172, 10.506, 23.004], [-0.077, 6.673, 22.535], [8.669, 9.073, 24.545], [1.67, 10.509, 23.01], [5.169, 3.82, 24.534], [6.649, 7.239, 16.924], [1.49, 0.685, 16.267], [3.363, 2.879, 18.474], [6.632, 0.333, 14.379], [1.669, 1.382, 24.478], [8.67, 10.51, 23.011], [6.943, 6.854, 20.47], [1.674, 5.263, 23.011], [3.456, 5.365, 19.033], [8.667, 1.379, 24.484], [8.564, 6.91, 16.651], [5.27, 5.502, 20.802], [5.749, 2.082, 13.162], [5.259, 4.175, 18.646], [2.207, 10.355, 12.922], [10.249, 1.684, 16.451], [10.087, 2.901, 18.592], [8.61, 5.521, 20.952], [6.872, 0.302, 18.827], [8.252, 1.935, 16.316], [1.572, 5.811, 17.242], [0.004, 2.528, 14.483], [1.53, 4.321, 18.607], [4.434, 8.709, 13.397], [-0.209, 8.316, 14.602], [1.565, 8.614, 17.075], [6.579, 9.458, 12.452], [3.118, 7.105, 16.877], [4.82, 0.324, 12.284], [7.028, 8.176, 18.89], [7.096, 3.004, 18.874], [5.123, 5.911, 17.179], [6.491, 0.608, 16.444], [8.89, 9.763, 16.968], [3.287, 1.995, 16.156], [4.178, 2.522, 14.448], [1.444, 3.168, 16.712], [8.256, 8.41, 12.938]]}, "run_times": ["melt and quench of 2 cells with the learned potential PET-MAD, 64 runs (170 atoms): 4,447 to 6,312 s each on 4 vCPUs (AMD EPYC).", "r²SCAN relaxation, 128 runs (170 atoms): 335 to 3,341 s each on 16 vCPUs (AMD EPYC, Intel Xeon).", "HSE06 single point, 4 runs (170 atoms): 583 to 734 s each on 16 vCPUs (AMD EPYC)."]}